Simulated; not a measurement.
{"formula": "CsRbSeF6", "space_group": "P3m1", "property": "refractive index and optical absorption", "method": {"name": "r²SCAN by independent particles, moved to HSE06's gap, without excitons, local fields, phonons or spin–orbit coupling", "program": "dft", "known_error": "In our tests on 54 crystals with direct gaps over 1.2 eV, it missed the refractive index measured below the gap by 3% on average, while Abbe numbers were about a quarter too high, and absorption near the edge was often only half the measured."}, "notes": ["The onsets rest on HSE06's gap, which is too narrow in such halides, and leave out excitons, which lower a real edge and so take back part of that error. In our tests on five, that gap lay from 1.5 eV under the measured edge of absorption to 0.3 above it.", "The remaining notes are on the crystal's structure and ground state.", "The gap of a halide in r²SCAN is typically 25 to 35% too narrow, by our tests."], "caution": "Some of these results are doubtful; see the notes after them.", "values": {"refractive_index_at_long_wavelengths": 1.62, "electronic_permittivity": 2.64, "refractive_index_at_589_nm": 1.65, "refractive_index_at_589_nm_by_polarisation": {"across c": 1.66, "along c": 1.62}, "birefringence_at_long_wavelengths": 0.043, "birefringence_at_589_nm": 0.045, "abbe_number": 39, "onset_of_direct_absorption_at_1_per_μm_eV": 6.06, "onset_above_band_gap_eV": 0.42, "onset_of_direct_absorption_at_10_per_μm_eV": 6.06, "direct_absorption_at_589_nm_per_μm": 0, "efficiency_of_an_ideal_solar_cell_0.5_μm_thick_by_direct_absorption_percent": 0.0}, "structure": {"cell": {"a": 6.218, "c": 4.773}, "sites": [["Cs", "1a", 0, 0, 0], ["Rb", "1b", "1/3", "2/3", 0.4115], ["Se", "1c", "2/3", "1/3", 0.7201], ["F", "3d", 0.4998, 0.5002, 0.9155], ["F", "3d", 0.8056, 0.1944, 0.4838]], "relaxed_in": "r²SCAN", "starting_structure": "a guess, made by putting other elements into another crystal's structure, and relaxing or resizing it with learned potentials"}, "ground_state": {"method": "r²SCAN", "program": "dft", "energy_above_hull_meV_per_atom": 4, "magnetic_order": "none"}, "notes_on_the_results": {"notes": ["Every transition is moved up by 1.04 eV, which makes the least direct gap 6.06 eV, as in HSE06. The band gap in HSE06 is 5.65 eV, and without phonons nothing is absorbed between the two.", "The transition across r²SCAN's least direct gap, at L, is weak: its Kane energy 2|p|²/m is 0.86 eV, as a mean over polarisations (0.02 across c and 2.5 along c). The first transition at that point whose mean Kane energy is 1 eV or more lies 0.41 eV higher. But absorption is strong just above that gap, so the transition across the least direct gap doesn't describe the edge.", "Up to 13 eV, the mean ε₂, smoothed by 0.1 eV, has 5 peaks, of which the lowest in energy and the most prominent are 6.3 at 6.5 eV, 1.6 at 8.5 eV, 4.6 at 9.4 eV and 5.0 at 9.9 eV.", "Spin–orbit coupling, which is left out, narrows the band gap by 0.05 eV, and may move the onsets by as much."]}, "run_times": {"this_property": ["HSE06 single point with band energies (9 atoms, 36 k-points, bands at 3 k-points): 15 s on 16 vCPUs (Intel Xeon).", "r²SCAN single point with independent-particle optics (9 atoms, 150 k-points, 71 bands, k·p interpolation between the k-points): 38 s on 4 vCPUs (Intel Xeon).", "r²SCAN single point with independent-particle optics (9 atoms, 150 k-points, 1 k-point for the optics, 20 empty bands): 18 s on 4 vCPUs (Intel Xeon).", "Together these used 7.7 vCPU-minutes."]}}